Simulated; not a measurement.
{"formula": "Sc3O3(AsO4)", "space_group": "R3m", "property": "Bader charges", "method": {"name": "r²SCAN, with Bader's analysis of the density", "program": "our DFT code", "known_error": "In our tests on over 100 crystals, our DFT code's and VASP's mean charges of an element differed by 0.01 e in the median, and by about 0.3 e at most, in perchlorates, where our DFT code's match a calculation with all the electrons."}, "notes": ["Sites are numbered by element in the order of the structure's list, and are given only where an element's atoms differ by 0.05 e or more.", "A Bader charge is not an oxidation state: in a salt it's usually smaller, and in an alloy it also counts how the atoms share the space.", "Our own script averages the atoms' charges, and gives any maximum of the density on a bond between two like atoms of a non-metal or metalloid to those atoms.", "The remaining notes are on the crystal's structure and ground state.", "The gap in r²SCAN is typically 20 to 30% too narrow, by our tests."], "structure": {"cell": {"a": 8.367, "c": 7.399}, "sites": [["Sc", "9b", 0.1306, 0.8694, 0], ["As", "3a", 0, 0, 0.6023], ["O", "3a", 0, 0, 0.8345], ["O", "9b", 0.2071, 0.7929, 0.7722], ["O", "9b", 0.223, 0.777, 0.2047]], "relaxed_in": "r²SCAN", "starting_structure": "a calculated one, made by putting other elements into a structure from the Materials Project or the Crystallography Open Database and relaxing it with the learned potential PET-OMat"}, "values": {"mean_charges_e": {"Sc": 2.11, "As": 2.91, "O": -1.32}, "charges_of_unlike_sites_e": {"O1": -1.34, "O2": -1.35, "O3": -1.29}, "mean_basin_volumes_Å3": {"Sc": 9.3, "As": 7.3, "O": 16.3}}, "ground_state": {"method": "r²SCAN", "program": "our DFT code", "energy_above_hull_meV_per_atom": 61, "magnetic_order": "none"}, "notes_on_the_results": {"notes": ["The remaining notes are on the crystal's structure and ground state.", "Another structure of this formula, one from Alexandria in space group C222_1, lies 43 meV per atom below the crystal."]}, "run_times": {"this_property": ["Our DFT code, r²SCAN single point with Bader charges (11 atoms, 7×7×7 k-mesh): 16 s on 4 vCPUs (AMD EPYC)."]}}